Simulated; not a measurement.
{"conductor": "Ru (hcp)", "boundary": "Σ7 (0001) twist boundary", "disorientation_deg": 21.8, "guest": "Sn", "series": ["The resistance that guests add to the Σ7 (0001) twist boundary of Ru (hcp)", "The resistance that Sn adds to conductors' grain boundaries"], "method": "Landauer transmission at zero bias between two semi-infinite perfect crystals, from plane-wave PAW DFT in our DFT code, in r²SCAN, PBEsol and LAK (the meta-GGA of Lebeda, Aschebrock and Kümmel), all on one structure. The junction's potential comes from a slab of 161 atoms, with about 15 Å or more of each crystal, k-points that span 38 Å or more, a Gaussian smearing of 0.1 eV and no search for lower electronic states. Each crystal's potential comes from a bulk run of its own. The plane waves fade out smoothly around 450 eV in r²SCAN, 360 eV in PBEsol and 570 eV in LAK. The conductance per area, G, is averaged over the electrons' energies at 300 K, with the atoms at rest, and is summed over 671 inequivalent k-points in r²SCAN, which the program refined. With G₁ and G₂ the perfect crystals' ballistic conductances, the specific resistance is 1/G − (1/G₁ + 1/G₂)/2, a formula that takes the arriving electrons' directions to be randomised. 1 fΩ m² is 10⁻¹⁵ Ω m². Those sizes and methods are of the cell with 2.26 guests per nm². The clean boundary has the same cutoffs, in its own repeat.", "structure_found_by": "The clean boundary is flat, ordered and at 0 K. 5,149 trials on interatomic potentials, ranked by the learned potential PET-MAD, proposed its forms. r²SCAN relaxed the best in a periodic bicrystal, whose boundaries are about 13 Å apart, and this is the lowest that ended soundly, or the simplest that ties with it. It was then set between two perfect crystals at r²SCAN's lattice, which were held at the offset of that bicrystal's grains, and r²SCAN relaxed the 17 Å between them again, in a slab with about 7 Å or more of each. At 0.75 guests per nm², a learned potential proposed the guest's sites, r²SCAN relaxed 6 of them, and the lowest sound one was taken. Each denser cell starts from that site in a smaller repeat, with no new search, so it needn't be the lowest form at its coverage, and whether it would form wasn't calculated. Every cell was relaxed as a bicrystal with guests at one of its two boundaries, whose grains could part and slide, and then between perfect crystals as the clean one was. The guests are an ordered array, and not a random one. The dilute guest had no moment over 0.1 μB, so no cell has spin.", "tests": "On 15 ordered grain boundaries in 11 conductors, 25 Å of each crystal in the slab changed the resistance by at most 0.5%. Relaxing a region about 10 Å thicker around each of those boundaries changed its resistance by at most 2%. As a second code, SIESTA with TBtrans repeated 200 of our smaller ordered boundaries in PBEsol, on the same structures and by the same formula. Of those, 95 had a guest, and 183 were drawn at random. It gave no result on 2 more. Our DFT code's whole resistance differed from SIESTA's by a median 1.3%, and by at most 20%. In seven null tests, in which the guest was the host's own atom in a shaken supercell, the resistance came within 1.5% of the clean boundary's, and our margin for a real change is twice that. Without the refined run, what the guests add in the main method moved by a median 0.2% of the clean boundary's resistance, and by at most 3%, in 51 cells of 19 cases. A null test at copper's coherent twin was then 3.6% off, so without that run the margin is 7% at a boundary that reflects under a tenth.", "lab_check": "We found no usable measurement of what a known amount of an impurity adds to a boundary's resistance. On elemental metals' clean boundaries this method missed its lab check, as in earlier studies, since real polycrystals resisted up to several times as much.", "the_dilute_site": {"about": "In r²SCAN, PBEsol and RPBE, on r²SCAN's structures, scaled to each method's lattice, at a fixed length and at 0 K. A negative energy favours the boundary over the guest's lowest site in the bulk. In 20 tests, twice the area moved such an energy by about 0.04 eV on average (3 to 6% of the mean size), and by 0.2 eV at most. The lab check above isn't of these energies.", "sort": "in place of Ru", "distance_from_the_boundary's_plane_A": 1.08, "segregation_energy_eV": {"r²SCAN": -0.76, "PBEsol": -0.78, "RPBE": -0.72}}, "by_coverage": [{"guests_per_nm2": 0.75, "guests'_spacing_along_their_rows_and_between_those_A": [12.4, 10.8], "doubts": ["Some of these results are doubtful; see the notes after them."], "results": {"r²SCAN": {"specific_resistance_fOhm_m2": 0.688, "conductance_per_fOhm_m2": 0.7805, "perfect_crystal's_ballistic_conductance_per_fOhm_m2": 1.69, "percent_of_channels_reflected": 53.7, "percent_that_must_reflect_for_want_of_a_channel_at_the_same_wavevector_of_this_cell": 2.0, "program's_estimate_of_the_k_sum's_error_in_the_conductance_percent": 0.7}, "PBEsol": {"specific_resistance_fOhm_m2": 0.687, "conductance_per_fOhm_m2": 0.7792, "perfect_crystal's_ballistic_conductance_per_fOhm_m2": 1.68, "percent_of_channels_reflected": 53.5, "percent_that_must_reflect_for_want_of_a_channel_at_the_same_wavevector_of_this_cell": 2.0, "program's_estimate_of_the_k_sum's_error_in_the_conductance_percent": 0.7}, "LAK": {"specific_resistance_fOhm_m2": 0.695, "conductance_per_fOhm_m2": 0.7781, "perfect_crystal's_ballistic_conductance_per_fOhm_m2": 1.69, "percent_of_channels_reflected": 54.0, "percent_that_must_reflect_for_want_of_a_channel_at_the_same_wavevector_of_this_cell": 3.0, "program's_estimate_of_the_k_sum's_error_in_the_conductance_percent": 0.7}}, "clean_boundary's_specific_resistance_fOhm_m2": {"r²SCAN": 0.627, "PBEsol": 0.625, "LAK": 0.633}, "added_resistance_fOhm_m2": {"r²SCAN": 0.061, "PBEsol": 0.062, "LAK": 0.061}, "added_as_percent_of_the_clean": {"r²SCAN": 10, "PBEsol": 10, "LAK": 10}, "agreement": "All 3 methods with a value have it raise the resistance, by 10%.", "in_r²SCAN": {"guest's_neighbours_within_1.25_times_its_shortest_bonds_A": {"Ru": [2.64, 2.74, 2.74, 2.75, 2.75, 2.75, 2.76, 2.77, 2.81, 2.83, 2.83, 3.07]}, "widening_over_the_clean_boundary_A": 0.03, "grains'_slide_from_the_start_A": 0.02, "largest_change_in_a_distance_under_3.5_A_from_the_start_A": 0.02, "guest's_Bader_charge_e": 0.57}, "notes_on_the_results": {"doubts": ["In r²SCAN and PBEsol and LAK this cell or the clean one lacks the second, refined self-consistent run, so their difference is less sure."]}}, {"guests_per_nm2": 2.26, "guests'_spacing_along_their_rows_and_between_those_A": [7.2, 6.2], "doubts": ["Some of these results are doubtful; see the notes after them."], "results": {"r²SCAN": {"specific_resistance_fOhm_m2": 0.939, "conductance_per_fOhm_m2": 0.6527, "perfect_crystal's_ballistic_conductance_per_fOhm_m2": 1.69, "percent_of_channels_reflected": 61.3, "percent_that_must_reflect_for_want_of_a_channel_at_the_same_wavevector_of_this_cell": 4.0, "program's_estimate_of_the_k_sum's_error_in_the_conductance_percent": 0.7}, "PBEsol": {"specific_resistance_fOhm_m2": 0.939, "conductance_per_fOhm_m2": 0.6511, "perfect_crystal's_ballistic_conductance_per_fOhm_m2": 1.68, "percent_of_channels_reflected": 61.2, "percent_that_must_reflect_for_want_of_a_channel_at_the_same_wavevector_of_this_cell": 4.0, "program's_estimate_of_the_k_sum's_error_in_the_conductance_percent": 0.7}, "LAK": {"specific_resistance_fOhm_m2": 0.948, "conductance_per_fOhm_m2": 0.65, "perfect_crystal's_ballistic_conductance_per_fOhm_m2": 1.69, "percent_of_channels_reflected": 61.6, "percent_that_must_reflect_for_want_of_a_channel_at_the_same_wavevector_of_this_cell": 4.0, "program's_estimate_of_the_k_sum's_error_in_the_conductance_percent": 0.7}}, "clean_boundary's_specific_resistance_fOhm_m2": {"r²SCAN": 0.627, "PBEsol": 0.625, "LAK": 0.633}, "added_resistance_fOhm_m2": {"r²SCAN": 0.312, "PBEsol": 0.314, "LAK": 0.315}, "added_as_percent_of_the_clean": {"r²SCAN": 50, "PBEsol": 50, "LAK": 50}, "agreement": "All 3 methods with a value have it raise the resistance, by 50%.", "in_r²SCAN": {"guest's_neighbours_within_1.25_times_its_shortest_bonds_A": {"Ru": [2.74, 2.74, 2.75, 2.76, 2.78, 2.78, 2.79, 2.79, 2.81, 2.81, 2.82, 2.82]}, "widening_over_the_clean_boundary_A": 0.11, "grains'_slide_from_the_start_A": 0.63, "largest_change_in_a_distance_under_3.5_A_from_the_start_A": 0.86, "guest's_Bader_charge_e": 0.54}, "notes_on_the_results": {"doubts": ["From its start at the searched site the grains slid by 0.6 Å, and neighbours' distances changed by up to 0.9 Å. So the boundary has changed its form, and the added resistance includes that.", "In r²SCAN and PBEsol and LAK this cell or the clean one lacks the second, refined self-consistent run, so their difference is less sure."]}}], "the_boundary": {"about": "In r²SCAN, for the clean boundary in the periodic bicrystal. A bond joins atoms within 3.24 Å. An atom is disturbed if its neighbours lie, as a root mean square, over a tenth of the shortest bond from their places in either grain.", "lattice_constants_A": [2.704, 2.704, 4.262], "energy_J_m2": 1.159, "excess_volume_A3_per_A2": 0.14, "repeat's_area_A2": 44.3, "the_boundary's_plane_is": "no mirror or glide plane", "disturbed_atoms_per_nm2": 31.6, "net_bonds_missing_per_nm2": 6.8, "shortest_distances_A": {"bicrystal": {"Ru–Ru": 2.48}, "bulk": {"Ru–Ru": 2.64}}}, "structure_at_2.26_guests_per_nm2": {"guest's_place_among_the_atoms_between_counted_from_0": 27, "repeat_in_the_plane_A": [[6.1959, -3.5772, 0.0], [6.1959, 3.5772, 0.0]], "lower_crystal": {"fills_the_heights_below_A": 4.33, "vectors_A": [[2.6554, -0.511, 0.0], [-0.8851, 2.5551, 0.0], [0.0, 0.0, 4.2623]], "atoms_A": [["Ru", -3.25, 5.135, 5.396], ["Ru", -2.07, 4.113, 7.527]]}, "atoms_between_A": [["Ru", 2.942, 1.557, 5.408], ["Ru", 8.254, 0.537, 5.397], ["Ru", 1.179, -0.489, 5.408], ["Ru", 6.489, -1.507, 5.396], ["Ru", 5.601, 1.044, 5.396], ["Ru", 10.912, 0.025, 5.406], ["Ru", 3.832, -0.993, 5.408], ["Ru", 5.9, 2.587, 7.536], ["Ru", 5.004, -2.021, 7.536], ["Ru", 9.442, -0.492, 7.536], ["Ru", 8.566, 2.082, 7.549], ["Ru", 7.67, -2.549, 7.55], ["Ru", 4.108, 0.543, 7.549], ["Ru", 6.782, 0.025, 7.551], ["Ru", 5.587, 1.054, 9.603], ["Ru", 8.271, 0.549, 9.605], ["Ru", 6.489, -1.525, 9.606], ["Ru", 10.912, 0.024, 9.664], ["Ru", 2.923, 1.567, 9.702], ["Ru", 3.85, -0.983, 9.702], ["Ru", 1.179, -0.508, 9.704], ["Ru", 9.479, -0.456, 11.767], ["Ru", 5.017, -2.074, 11.767], ["Ru", 5.848, 2.606, 11.771], ["Ru", 4.023, 0.556, 11.829], ["Ru", 7.705, -2.629, 11.843], ["Ru", 8.623, 2.163, 11.839], ["Sn", 6.784, 0.033, 11.901], ["Ru", 2.677, 0.078, 14.104], ["Ru", 4.41, -1.972, 14.199], ["Ru", 6.225, 3.192, 14.195], ["Ru", 5.328, 0.601, 14.2], ["Ru", 7.987, 1.099, 14.205], ["Ru", 9.797, -0.966, 14.201], ["Ru", 7.108, -1.455, 14.207], ["Ru", 5.617, -0.94, 16.261], ["Ru", 8.295, -0.437, 16.265], ["Ru", 6.517, 1.631, 16.262], ["Ru", 10.941, 0.085, 16.275], ["Ru", 2.956, -1.445, 16.293], ["Ru", 3.861, 1.089, 16.294], ["Ru", 1.216, 0.605, 16.298], ["Ru", 5.338, 0.597, 18.4], ["Ru", 4.445, -1.957, 18.403], ["Ru", 7.988, 1.101, 18.401], ["Ru", 6.223, 3.152, 18.403], ["Ru", 2.679, 0.083, 18.405], ["Ru", 7.101, -1.447, 18.401], ["Ru", 9.76, -0.942, 18.405], ["Ru", 8.285, -0.426, 20.538], ["Ru", 6.513, 1.618, 20.539], ["Ru", 10.94, 0.084, 20.54], ["Ru", 2.974, -1.448, 20.547], ["Ru", 1.205, 0.595, 20.548], ["Ru", 5.629, -0.939, 20.539], ["Ru", 3.859, 1.105, 20.547]], "upper_crystal": {"fills_the_heights_above_A": 21.607, "vectors_A": [[2.6554, 0.511, 0.0], [-1.7702, 2.0441, 0.0], [0.0, 0.0, 4.2623]], "atoms_A": [["Ru", -4.107, 6.728, 16.279], ["Ru", -2.632, 6.217, 18.41]]}}, "run_times": ["r²SCAN relaxation between two leads, in our DFT code (105 atoms): 12 s on one H200.", "r²SCAN relaxation of a bicrystal and its third vector, in our DFT code, 4 runs (84 to 252 atoms): 40 to 709 s each on 32 vCPUs (AMD EPYC 9755).", "r²SCAN relaxation between two leads, in our DFT code, 2 runs (105 to 315 atoms): 265 to 1,169 s each on 32 vCPUs (AMD EPYC 9755, Intel Xeon).", "r²SCAN transmission in our DFT code, 3 runs (161 to 483 atoms): 102 to 999 s each on one H100.", "PBEsol transmission in our DFT code, 2 runs (161 to 483 atoms): 274 to 946 s each on one H100.", "LAK transmission in our DFT code, 3 runs (161 to 483 atoms): 118 to 2,813 s each on one H100.", "PBEsol transmission in our DFT code (161 atoms): 869 s on 32 vCPUs (AMD EPYC)."]}